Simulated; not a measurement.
{"formula": "Ga3AsTe2Se", "space_group": "Cm", "property": "Raman spectrum", "method": {"name": "harmonic modes at Γ, from force constants by displacements in r²SCAN+rVV10, and Born charges and Raman tensors by perturbation theory in r²SCAN, with Placzek's formula for a powder's areas at 532 nm and 300 K, off resonance", "program": "The DFT code, with our own scripts for the modes, their symmetries and their areas", "known_error": "In our tests on 40 insulators, half of 110 measured Raman lines were met within 1.4%, and nine in ten within 7%; the line of largest area was the one that is measured strongest in 8 of 10 crystals (whose spectra we took from memory), and no efficiency was set against a measured one."}, "notes": ["Strongest means of largest area. Widths aren't calculated, and a narrow line may stand taller.", "Only a few kinds of bond are examined in naming a mode's motion, so it may also stretch others.", "Stability away from Γ wasn't calculated.", "The values leave out spin–orbit coupling.", "The remaining notes are on the crystal's structure and ground state.", "Without spin–orbit coupling, a narrow gap in r²SCAN+rVV10 of a compound of Sb, Te, Hg or Tl can be too wide as well as too narrow."], "caution": "Some of these results are doubtful; see the notes after them.", "values": {"lines_allowed_by_symmetry": 18, "strongest_line_cm-1": 97, "strongest_line_percent_of_area": 26, "strongest_line_efficiency_1e-9_per_cm_per_sr": 5000, "total_efficiency_1e-9_per_cm_per_sr": 19000, "lines": [{"frequency_cm-1": 44, "symmetry": "A″", "area_percent_of_strongest": null, "kinetic_energy_and_motion": "Se 54%, Te 19%, Ga 19%"}, {"frequency_cm-1": 52, "symmetry": "A′", "area_percent_of_strongest": 27, "kinetic_energy_and_motion": "Te 48%, Ga 32%"}, {"frequency_cm-1": 60, "symmetry": "A″", "area_percent_of_strongest": 4, "kinetic_energy_and_motion": "Te 41%, Se 33%, Ga 26%"}, {"frequency_cm-1": 67, "symmetry": "A″", "area_percent_of_strongest": 19, "kinetic_energy_and_motion": "Ga 50%, Te 25%, As 24%"}, {"frequency_cm-1": 83, "symmetry": "A′", "area_percent_of_strongest": 55, "kinetic_energy_and_motion": "Ga 39%, Te 31%, Se 21%"}, {"frequency_cm-1": 97, "symmetry": "A′", "area_percent_of_strongest": 100, "kinetic_energy_and_motion": "Te 64%, Ga 28%"}, {"frequency_cm-1": 136, "symmetry": "A′", "area_percent_of_strongest": 99, "kinetic_energy_and_motion": "Te 38%, Se 35%, Ga 25%"}, {"frequency_cm-1": 158, "symmetry": "A′", "area_percent_of_strongest": 3, "kinetic_energy_and_motion": "Te 56%, As 24%"}, {"frequency_cm-1": 172, "symmetry": "A″", "area_percent_of_strongest": 4, "kinetic_energy_and_motion": "Ga 63%, Te 37%"}, {"frequency_cm-1": 173, "symmetry": "A′", "area_percent_of_strongest": 8, "kinetic_energy_and_motion": "Te 35%, Ga 34%, Se 19%"}, {"frequency_cm-1": 187, "symmetry": "A′", "area_percent_of_strongest": 18, "kinetic_energy_and_motion": "Ga 75%"}, {"frequency_cm-1": 188, "symmetry": "A″", "area_percent_of_strongest": 8, "kinetic_energy_and_motion": "Ga 63%, Te 36%"}, {"frequency_cm-1": 221, "symmetry": "A′", "area_percent_of_strongest": 6, "kinetic_energy_and_motion": "Ga 72%, Te 22%"}, {"frequency_cm-1": 232, "symmetry": "A′", "area_percent_of_strongest": 8, "kinetic_energy_and_motion": "As 47%, Ga 43%; stretches Ga–As"}, {"frequency_cm-1": 238, "symmetry": "A″", "area_percent_of_strongest": 4, "kinetic_energy_and_motion": "As 55%, Ga 45%; stretches Ga–As"}, {"frequency_cm-1": 252, "symmetry": "A′", "area_percent_of_strongest": 4, "kinetic_energy_and_motion": "Ga 48%, As 47%; stretches Ga–As"}, {"frequency_cm-1": 272, "symmetry": "A′", "area_percent_of_strongest": 7, "kinetic_energy_and_motion": "Ga 57%, Se 36%; stretches Ga–Se"}, {"frequency_cm-1": 281, "symmetry": "A′", "area_percent_of_strongest": 15, "kinetic_energy_and_motion": "Ga 66%, Se 26%; stretches Ga–Se"}], "optical_modes_by_where_symmetry_allows_them": {"Raman and infrared": "12A′ + 6A″"}, "mean_electronic_permittivity": 9.51}, "structure": {"cell": {"a": 13.361, "b": 4.065, "c": 7.073, "beta": 99.12}, "sites": [["Ga", "2a", 0, 0, 0], ["Ga", "2a", 0.2358, 0, 0.7912], ["Ga", "2a", 0.4863, 0, 0.527], ["As", "2a", 0.4242, 0, 0.8335], ["Te", "2a", 0.6836, 0, 0.5537], ["Te", "2a", 0.9103, 0, 0.3132], ["Se", "2a", 0.1775, 0, 0.0867]], "relaxed_in": "r²SCAN+rVV10", "starting_structure": "a calculated one, made by putting other elements into a structure from the Materials Project or the Crystallography Open Database and relaxing it with the learned potential PET-OMat"}, "ground_state": {"method": "r²SCAN+rVV10", "program": "dft", "energy_above_hull_meV_per_atom": 17, "magnetic_order": "none"}, "notes_on_the_results": {"notes": ["Its lines under 50 cm⁻¹ aren't counted among the strongest, in the shares or in the efficiencies. They lie close to the laser's own line, and their areas go nearly as the inverse square of an unsure frequency. As calculated, and in percent of the strongest line above 50 cm⁻¹, the area is 22 at 44 cm⁻¹.", "The line at 136 cm⁻¹ is 99% as strong as the strongest, so a small error could make them change places.", "In the vibration at 97 cm⁻¹, with the largest move of an atom taken as 0.1 Å, the first-order changes of length include 0.00 to +0.02 Å for Ga–As (2.44 to 2.49 Å long, and changing most at 2.44) and 0.00 to +0.02 Å for Ga–Te (2.61 to 2.68 Å long, and changing most at 2.64).", "For the three strongest lines above 50 cm⁻¹, the sites with at least 15% of the kinetic energy are: Te2 (48%) and Te1 (16%) in the A′ line at 97 cm⁻¹; Se (35%), Te1 (35%) and Ga2 (22%) in the A′ line at 136 cm⁻¹; Se (21%), Ga1 (20%) and Te2 (17%) in the A′ line at 83 cm⁻¹. An element's sites are numbered in the structure's order.", "With a least direct gap of only 0.94 eV in r²SCAN+rVV10, the Raman strengths are rough, and in our test a gap of 1.2 eV gave ZnO the wrong strongest line. They grow fast as a gap narrows, so any error in the gap shows in them, and a laser of 2.33 eV that is near the real gap, or above it, gives other strengths, by resonance.", "Polar modes are given at their transverse frequencies, with only the Raman area that is scattered within about 15 cm⁻¹ of those. Their longitudinal and oblique waves scatter at other frequencies, up to 290 cm⁻¹, and are left out of the lines, the total and the shares."]}, "run_times": {"this_property": ["r²SCAN+rVV10 finite-difference Γ-point phonons with their ground state (7 atoms, 128 k-points): 2.2 min on 16 vCPUs (Intel Xeon).", "r²SCAN DFPT permittivity and Born charges with their ground state (7 atoms, 128 k-points, 363-point k-mesh for the density and further k-points of its own for the field's response): 33 min on 4 vCPUs (AMD EPYC 7571).", "r²SCAN DFPT Raman tensors and χ⁽²⁾ with their ground state (7 atoms, 144 k-points, 1,183-point k-mesh for the density and further k-points of its own for the field's response): 16 min on 16 vCPUs (Intel Xeon).", "Together these used 7.0 vCPU-hours."]}}